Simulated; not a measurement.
{"film": "amorphous In–Ga–Zn oxide (In:Ga:Zn = 1:3:6)", "defect": "one added H", "method": "Plane-wave PAW DFT in VASP 6.6.1, with the potentials In_d, Ga_d_GW, Zn, O and H, at 450 eV, in a periodic amorphous cell of about 72 metal atoms, made self-consistent at the one k-point (¼, ¼, ¼). Each run begins with a rough one in PBEsol, which in a charged cell gives a BRMIX warning, as it starts from neutral atoms. Every run is a single point at a structure that r²SCAN relaxed in our DFT code, in a cell that a learned potential had quenched. A defect's structure is a minimum from a search about one site. It needn't be the lowest there, nor its charge the stable one. The cell has one defect for about 100 O, and a uniform background cancels any charge. Its O are matched to the perfect film's by the least movement, which also names any vacant site, and a distance from the defect is from the nearest of that site and its H. r²SCAN and LAK are meta-GGAs, and HSE06 is a screened hybrid. A quadrupole coupling, as NMR sees it, is C_Q = eQV_zz/h, where V_zz is the largest principal value in size of the electric field gradient at the nucleus, with the atoms at rest and no spin. η is that tensor's asymmetry, from 0 to 1, and near 1 the sign of C_Q means little. Q is 2.85783 for ²H, −25.58 for ¹⁷O, 772 for ¹¹⁵In, 107 for ⁷¹Ga and 122 for ⁶⁷Zn, in mb (Pyykkö, Mol. Phys. 116, 1328, 2018), the last good to 8%. The cores are frozen, so their polarisation is left out. The atoms described are any H, any hydroxyl's O, the nearest metal to any H on metal and, where electrons are trapped, the nearby metal or pair of metals whose spheres gain most s electrons in r²SCAN. Beside an H, those must also match the metals that hold the electrons in our DFT code. If that leaves no O or no metal, the most changed one is added, which is that within 4 Å whose 1s level the defect moves most, up or down. In, Ga and Zn count as bonded to O within 2.65, 2.35 and 2.5 Å, and to H within 2.45, 2.2 and 2.25, and H to O within 1.3.", "film's_making": "The film is modelled by 8 cubic, periodic and stoichiometric cells of 154 atoms, with no surface and no hydrogen of their own. A learned potential cooled each from a melt, at 10 K/ps from 1,900 to 700 K, at no pressure. r²SCAN relaxed the cells to zero pressure, though a cube keeps a shear stress of about 1 GPa, and aged them: it put a vacancy (neutral, and +2) or a proton at each O, or a hydride beside each metal atom, relaxed, undid that and relaxed again, and kept any form that was over 0.04 eV lower with no O–O or metal–metal bond. A wider search can still find lower ones. A sputtered or ALD film isn't made so, and its structure may differ.", "known_errors": "Against PySCF's r²SCAN with all electrons in 11 small molecules, the gradients at In, Ga and Zn were on average 10 to 12% too small with the usual potentials, and 2 to 4% with semicore ones, which free the next s and p shells. With either they were about 4% too small at O, and 3% too large at H. In four cells of amorphous InGaZnO₄, semicore potentials raised In's by 10%, Ga's by 9% and Zn's by 4%. No value here is corrected for that. In five defects' cells with the usual potentials, a cutoff of 600 eV or four k-points moved an element's in r²SCAN by under 1% on average. No larger cell was tried, and no second code has repeated a film.", "lab_check": "Against seven measured couplings of Zn, Ga and O in crystalline oxides and hydroxides, r²SCAN's median miss was 20%, which misses our bar of 15%, LAK's 20% and HSE06's 18%. r²SCAN's were 20 to 26% too small at three Ga, 43% at the one Zn, and up to 17% too large at three O. With semicore potentials, which we tried afterwards, its median miss was 18%. We found none at In or H, or in a film.", "series": "Quadrupole couplings: added H atoms in amorphous In–Ga–Zn oxide (In:Ga:Zn = 1:3:6)", "cell": {"name": "cell 5, site 100", "atoms_with_no_defect": "In7 Ga21 Zn42 O84", "side_Å": 12.36, "film's_density_g/cm³": 5.44}, "charge": "−1", "hydrogen_is": "H on metal", "atoms_within_4_Å_of_the_defect_or_described_below,_by_their_numbers_in_this_cell,_xyz_in_Å": "H 154: 0.00 0.00 0.00; Zn 57: -0.44 1.44 0.46; Zn 32: -1.08 -0.15 -1.48; O 141: 0.26 -1.90 1.26; Zn 66: 1.93 -1.68 0.42; O 125: -2.12 -1.45 -0.39; O 78: 0.50 0.54 -2.50; O 100: -1.50 1.95 -1.31; Ga 19: -0.94 -2.78 0.26; O 95: 0.95 2.79 0.27; O 84: -1.08 1.86 2.29; O 72: 2.93 -0.82 -0.92; O 108: 2.83 0.80 1.37; In 5: 2.51 0.96 -2.01; Ga 21: -3.10 -0.78 1.02; Ga 27: -0.16 2.40 -2.61; O 88: -2.24 -0.92 2.63; Zn 38: 0.53 -1.94 3.17; O 90: -2.32 -0.17 -3.00; Ga 25: -1.36 0.42 3.52; Ga 7: 2.38 2.61 1.46; O 131: -3.58 1.00 0.94; O 70: -0.39 -3.75 -1.20; O 120: 0.43 -0.06 3.95", "about_this_form": ["This form came from a search for H on metal, which usually isn't the lowest at this charge: in r²SCAN a hydroxyl beside a metal–metal bond is often lower.", "The film doesn't go back once this defect is undone, so its changes include a lasting rearrangement."], "nuclei": [{"nucleus": "²H of atom 154", "is": "an H on metal", "neighbours_(and_how_many_O_each_metal_has)": "Zn at 1.57 Å (3 O), Zn at 1.84 Å (4 O); nearest O at 2.30 and 2.60 Å", "C_Q_MHz": {"r²SCAN": 0.057, "LAK": 0.059, "HSE06": 0.057}, "η": {"r²SCAN": 0.58, "LAK": 0.58, "HSE06": 0.61}}, {"nucleus": "¹⁷O of atom 141", "is": "the most changed O within 4 Å", "neighbours_(and_how_many_O_each_metal_has)": "Ga at 1.78 Å (4 O), Zn at 1.89 Å (4 O), Zn at 1.94 Å (4 O); H at 2.30 Å", "from_the_defect_Å": 2.3, "in_the_perfect_film": "Ga at 1.87 Å (4 O), Zn at 1.93 Å (4 O), Zn at 2.01 Å (4 O)", "moved_from_there_Å": 1.28, "in_the_perfect_film_in_r²SCAN": {"C_Q_MHz": -5.32, "η": 0.88}, "C_Q_MHz": {"r²SCAN": 5.37, "LAK": 5.16, "HSE06": 5.49}, "η": {"r²SCAN": 0.42, "LAK": 0.42, "HSE06": 0.43}}, {"nucleus": "⁶⁷Zn of atom 57", "is": "the nearest metal to an H on metal", "neighbours": "O at 1.95, 1.98 and 2.12 Å; H at 1.57 Å; nearest metal Zn at 2.58 Å", "from_the_defect_Å": 1.57, "in_the_perfect_film": "O at 2.00, 2.01, 2.01 and 2.19 Å; nearest metal Zn at 2.68 Å", "moved_from_there_Å": 0.39, "in_the_perfect_film_in_r²SCAN": {"C_Q_MHz": 19.3, "η": 0.51}, "C_Q_MHz": {"r²SCAN": -24.5, "LAK": -24.8, "HSE06": -25.8}, "η": {"r²SCAN": 0.83, "LAK": 0.84, "HSE06": 0.78}}], "other_atoms_within_4_Å": {"columns": "the atom (and its neighbours), its distance from the defect in Å, C_Q in MHz in the perfect film in r²SCAN, the same here in r²SCAN, LAK and HSE06, and η here in r²SCAN", "rows": ["Zn 32 (4 O and 1 H, was 4 O) 1.84 21.6 31.0 31.9 31.8 0.03", "Zn 66 (4 O) 2.60 24.8 -35.1 35.6 -36.8 1.00", "O 125 (Ga2Zn) 2.60 -3.80 4.35 4.12 4.46 0.71", "O 78 (InGaZn2) 2.61 2.19 2.46 2.33 2.58 0.20", "O 100 (GaZn3) 2.79 3.21 3.81 3.65 3.90 0.26", "Ga 19 (4 O) 2.94 20.8 15.0 15.2 15.7 0.90", "O 95 (Ga2Zn) 2.96 4.44 3.95 3.67 4.13 0.96", "O 84 (GaZn3) 3.14 2.61 -2.92 -2.79 -3.02 0.88", "O 72 (InZn2, was InGaZn2) 3.18 -2.56 -2.83 -2.64 -2.96 0.46", "O 108 (InGaZn) 3.24 3.90 4.11 3.80 4.30 0.58", "In 5 (5 O) 3.35 330 332 328 349 0.48", "Ga 21 (4 O) 3.36 11.7 -10.6 -10.6 -11.1 0.80", "Ga 27 (5 O) 3.55 -10.5 11.2 11.3 11.7 0.93", "O 88 (Ga2Zn) 3.57 5.12 5.51 5.13 5.69 0.73", "Zn 38 (4 O) 3.76 -19.0 -22.7 -23.0 -23.6 0.82", "O 90 (InZn3) 3.79 -2.88 -2.96 -2.70 -3.18 0.47", "Ga 25 (4 O) 3.80 13.5 13.9 13.8 14.4 0.59", "Ga 7 (4 O) 3.82 -20.4 -21.4 -21.4 -22.3 0.64", "O 131 (Ga2Zn) 3.83 6.15 5.97 5.61 6.16 0.24", "O 70 (GaZn3) 3.96 -3.45 -2.84 -2.66 -3.00 0.87", "O 120 (InGaZn2) 3.97 -3.99 4.34 4.11 4.49 0.84"]}, "run_times": ["r²SCAN ground state, with core levels and field gradients, in VASP, 2 runs (154 to 155 atoms): 251 to 549 s each on 16 vCPUs (AMD EPYC).", "LAK ground state, with core levels and field gradients, in VASP (155 atoms): 569 s on 16 vCPUs (AMD EPYC).", "HSE06 ground state, with core levels and field gradients, in VASP (155 atoms): 2,643 s on 16 vCPUs (AMD EPYC)."]}